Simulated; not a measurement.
{"formula": "SrBiO2Br", "space_group": "Cmcm", "property": "point defect", "of": {"defect": "O vacancy"}, "method": {"name": "r²SCAN supercell at one k-point, searched from several starting structures in PBEsol, corrected for its size, and set against HSE06's band edges", "program": "VASP 6.6.1, with our DFT code for the band edges and the permittivity, and pydefect 0.10.1 for the correction", "known_error": "Seven anion vacancies' levels were 0.6 eV from measured ones on average; formation energies were 0.5 eV off for Schottky and Frenkel pairs, nearly all in halides, and a like calculation of neutral oxygen vacancies was 0.8 eV off."}, "notes": ["Charges from +2 to −2 were calculated, in a supercell of 60 atoms whose images lie 11.3 Å apart. There, at one mean-value k-point, away from Γ, VASP relaxed eleven defect structures with PBEsol, and then, with r²SCAN, the best at each charge that the defect held. A relaxation stops, often at its first step in the second functional, once it is predicted to gain under 4 meV more in the first or 8 meV in the second, and that gain is counted. One that runs out of steps may have up to 50 meV left. The size correction (after Kumagai and Oba) uses a static permittivity of 9.1 to 16.6 by axis.", "In such a compound of Bi, HSE06's gap may be too wide as well as too narrow, and the levels' depths err with it. The edges' error also passes into the formation energies of charged states, and of those with a shallow or localised carrier.", "The remaining notes are on the crystal's structure and ground state.", "With spin–orbit coupling a gap in r²SCAN is usually too narrow, so it needn't be nearer the real one than the gap without."], "structure": {"cell": {"a": 5.8, "b": 12.925, "c": 5.674}, "sites": [["Sr", "4c", 0, 0.1029, 0.25], ["Bi", "4c", 0, 0.4217, 0.25], ["O", "8e", 0.268, 0, 0], ["Br", "4c", 0, 0.7555, 0.25]], "relaxed_in": "r²SCAN", "starting_structure": "a measured one from the Crystallography Open Database"}, "values": {"host_band_gap_eV": 4.25, "stable_charges": [2, 0, -1], "further_charges_may_be_stable": true, "transition_levels": [{"charges": "+2/0", "above_valence_band_eV": 2.06, "below_conduction_band_eV": 2.19}, {"charges": "0/-1", "above_valence_band_eV": 3.91, "below_conduction_band_eV": 0.34}], "formation_energy_with_fermi_level_at_valence_band_top_eV": {"+2": -2.53, "+1": -0.47, "0": 1.59, "-1": 5.5, "-2": 9.79}, "formation_energy_with_fermi_level_in_mid_gap_eV": 1.59, "growth_for_these_energies": {"favours_the_defect": "most", "chemical_potentials_from_elements_at_0_K_eV": {"O": -2.55}, "in_equilibrium_with": ["elemental Bi", "solid Sr₃BiO₃Br₃ (structure by analogy)"]}, "opposite_growth": {"chemical_potentials_from_elements_at_0_K_eV": {"O": -1.1}, "in_equilibrium_with": ["O₂ gas at 1000 K and 1 bar"], "adds_to_formation_energy_eV": 1.45}, "unpaired_electrons": {"+2": 0, "0": 0, "-1": 1}, "capture_of_a_carrier": {"charge_before": 2, "captures": "electron", "zero_phonon_line_eV": 2.18, "relaxation_energy_eV": 1.14, "mean_phonon_energy_meV": 28, "huang_rhys_factor": 41.2, "classical_barrier_to_nonradiative_capture_eV": 0.24, "emission_peak_if_radiative_eV": 1.04, "emission_width_at_300_K_eV": 0.6}}, "ground_state": {"method": "r²SCAN", "program": "our DFT code", "energy_above_hull_meV_per_atom": 0, "magnetic_order": "none"}, "notes_on_the_results": {"notes": ["Aligned by the mean electrostatic potential, HSE06's valence-band top lies 0.45 eV below r²SCAN's, and its conduction-band bottom 0.17 eV above r²SCAN's, whose gap is 3.63 eV with the supercell's settings. These values leave out spin–orbit coupling, which narrows the ground state's gap by 0.23 eV. Unless it is said below, a deep level stays put while those edges move, so its depth changes by that edge's shift.", "The level (+2/0) takes more than one electron at once, but there the charge +1 lies 0.00 eV higher, so near that a negative U isn't shown.", "At a charge of +2, its 2 nearest Bi (at first 2.20 Å away) move about 0.25 Å outwards, and its 2 nearest Sr (at first 2.49 Å away) move about 0.25 Å outwards. At a charge of 0, its 2 nearest Bi (at first 2.20 Å away) move about 0.15 Å inwards, and its 2 nearest Sr (at first 2.49 Å away) move about 0.15 Å outwards. At a charge of −1, with one unpaired electron and 64% of the atoms' spin on two Bi, its 2 nearest Bi (at first 2.20 Å away) move about 0.15 Å inwards, and its 2 nearest Sr (at first 2.49 Å away) move about 0.1 Å outwards.", "At a charge of +2 the defect can capture an electron from the conduction-band bottom, which frees 2.18 eV. The atoms then move, by 5.6 amu^½ Å in mass-weighted distance, and give 1.14 eV to phonons, so the emission peaks at 1.04 eV. Of that relaxation, 0.33 eV is the correction for the cell's size, mostly for the ions' polarisation beyond it. The motion and its forces are only those within the cell. By the forces that set off that motion, the phonons' mean energy is 28 meV, and so the Huang–Rhys factor is 41. That makes the band 0.42 eV wide at half its height in the cold, and 0.60 eV at 300 K. The two states' parabolas cross 0.24 eV up, which is the classical barrier to capture without light. Any error in HSE06's gap passes into these energies. This capture is at the level (+2/+1), 2.07 eV above the valence-band top and 2.18 eV below the conduction-band bottom. That isn't among the levels above, since the state at a charge of +1 misses being stable by 0.00 eV where it comes nearest. In that state, with one unpaired electron and 70% of the atoms' spin on two Bi and one O, its 2 nearest Bi (at first 2.20 Å away) move about 0.05 Å outwards, and its 2 nearest Sr (at first 2.49 Å away) move about 0.2 Å outwards. Stiff modes rule the phonons' mean energy, so the Huang–Rhys factor is a lower bound. The electron is taken from its band's edge, though by this method it first traps itself in this crystal, by 0.17 eV, which would lower the zero-phonon line by as much. In our tests in GaN, this method's emission peaks were 0.15 to 0.9 eV too low.", "Br₂ and O₂ are taken as no richer than at 1000 K and 1 bar, and all else is at 0 K. With the Fermi level less than 1.27 eV above the valence-band top its energy is below zero, so it would form until it had pushed the Fermi level back.", "The remaining notes are on the crystal's structure and ground state.", "Without spin–orbit coupling, a wide gap in r²SCAN of an oxide of Bi is typically within about 10% of the measured edge of absorption."]}, "run_times": {"this_property": ["Our DFT code, r²SCAN single point (10 atoms, 48 k-points): 7 s on 4 vCPUs (AMD EPYC).", "Our DFT code, HSE06 single point with band energies (10 atoms, 36 k-points, bands at 2 k-points): 43 s on 16 vCPUs (Intel Xeon).", "Our DFT code, r²SCAN single point with band energies (10 atoms, 90 k-points, bands at 4 k-points): 9 s on 4 vCPUs (Intel Xeon).", "Our DFT code, r²SCAN DFPT Γ-point phonons, permittivity and Born charges with their ground state (10 atoms, 48 k-points, further k-points of its own for the field's response): 22 s on 16 vCPUs (AMD EPYC).", "pydefect, finite-size charge corrections, 15 runs: 2 to 3 s each on 4 vCPUs, summing to 35 s.", "Its runs, timed or not, include those on the perfect crystal, and any on an element, but not those behind its hull of competing phases."]}}